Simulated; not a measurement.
{"formula": "MnTe", "space_group": "P6_3/mmc", "property": "pair of antisites", "of": {"defect": "Mn and Te on each other's sites", "charge": 0}, "method": {"name": "r²SCAN+rVV10 supercell, relaxed in a fixed cell", "program": "dft", "known_error": "It wasn't checked against measurement; in our tests larger cells changed it by up to 0.52 eV, and may change it by more where the two atoms aren't neighbours or leave their sites."}, "notes": ["Two nearby atoms of unlike elements, from among Mn and Te, were exchanged in an antiferromagnetic supercell of 72 atoms that repeats every 12.3 Å, and all atoms were relaxed in the fixed cell.", "Only the neutral defect was calculated, though in a crystal with a gap a charged one may cost less.", "The values leave out spin–orbit coupling.", "The remaining notes are on the crystal's structure and ground state.", "A real form can lie above another if it is made at high pressure or temperature. DFT can also misrank two forms, as r²SCAN puts rutile above anatase, and hcp Co above bcc.", "Without a U, the gap in r²SCAN+rVV10 of a compound with moments on an open d shell can be several times too narrow.", "With spin–orbit coupling a gap in r²SCAN+rVV10 is usually too narrow, so it needn't be nearer the real one than the gap without.", "r²SCAN+rVV10 can choose the wrong magnetic order, or give one to a crystal that really has none."], "values": {"energy_to_exchange_two_nearby_atoms_eV": 6.65}, "structure": {"cell": {"a": 4.108, "c": 6.576}, "sites": [["Mn", "2a", 0, 0, 0], ["Te", "2c", "1/3", "2/3", 0.25]], "relaxed_in": "r²SCAN+rVV10", "starting_structure": "a measured one from the Crystallography Open Database"}, "ground_state": {"method": "r²SCAN+rVV10", "program": "dft", "energy_above_hull_meV_per_atom": 12, "magnetic_order": "antiferromagnetic"}, "notes_on_the_results": {"notes": ["The cheapest pair that stays exchanged is Mn–Te (5.47 Å), whose exchange takes 6.65 eV.", "The mean distance to the atoms that were nearest to each site goes from 2.89 to 3.30 Å with Te on Mn's site (6 Te, which end at 2.67 to 3.77 Å) and from 2.89 to 3.01 Å with Mn on Te's site (6 Mn, which end at 2.69 to 4.10 Å). Those atoms are each site's nearest before the swap, and needn't be so afterwards. The distances that shorten by 0.4 Å or more, to under 3.6 Å, are 1 Mn–Te from 3.29 to 2.64 Å, 3 Mn–Te from 4.05 to 2.78 Å, 2 Mn–Mn from 3.29 to 2.85 Å, 1 Mn–Mn from 4.11 to 3.04 Å and 2 Te–Te from 4.11 to 3.54 Å. In all, 4 Te and 3 Mn move by 0.7 to 1.4 Å.", "The exchanged atoms' moments: Mn +3.9 μB, against +4.4 on its own site. Each is counted in a sphere whose size follows the atom's shortest bond, so part of a change can come from that. The crystal's gap in r²SCAN+rVV10 is 0.74 eV, and the swap leaves 1.0 empty states in it, about 0.5 eV above the valence band.", "One Mn lies 7.8 Å away, about as far as the supercell reaches, yet its bond to one Mn, which is 6.5 Å from the defect, goes from 3.29 to 3.11 Å. So the distortion may be that of the defect and its copies together, and a lone one's may differ. A learned potential (PET-OMat) gave DFT its first guesses, and found no other low minimum by pushing the atoms around this pair, leaving aside any in which it goes back. Also relaxed: Mn–Te (5.02 Å), 0.50 eV higher. Mn–Te (2.89 Å) doesn't count, since on relaxing one of the two atoms goes back to its own site. But the exchange of Mn–Te (2.89 Å) then leaves another defect, with an atom of Mn 2.5 Å from the nearest Mn site. That takes only about 1.5 eV, on the relaxation's k-points and with no further check, so the crystal may disorder more easily than its swap suggests.", "The remaining notes are on the crystal's structure and ground state.", "The crystal lies 12 meV per atom above another structure of this formula, one from our own calculations in space group P4/nmm."]}, "run_times": {"this_property": ["The learned potential PET-OMat, relaxations of a supercell with an antisite pair, 2 runs (72 atoms): 28 s (1 defect position) and 46 s (2 defect positions) on 16 vCPUs.", "r²SCAN+rVV10 relaxation in a fixed cell, 4 runs (72 atoms, 2×2×2 k-mesh, spin-polarised): from 3.3 min (4 steps) to 6.7 min (19 steps) on 16 vCPUs (AMD EPYC), summing to 20 min.", "r²SCAN+rVV10 single point, 5 runs (72 atoms, spin-polarised): from 53 s (2×2×2 k-mesh) to 2.6 min (3×3×3 k-mesh) on 16 vCPUs (AMD EPYC), summing to 7.9 min.", "r²SCAN+rVV10 single point, 2 runs (4 atoms, spin-polarised): 7 s (144 k-points) and 9 s (486 k-points) on 4 vCPUs (AMD EPYC).", "Together these used 7.7 vCPU-hours.", "Its runs, timed or not, include those on the perfect crystal."]}}